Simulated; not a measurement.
{"formula": "C8HCsN4O2", "space_group": "P-1", "property": "Seebeck coefficient against doping and temperature", "of": {"carriers": "electrons"}, "method": {"name": "Boltzmann equation at a constant relaxation time, on r²SCAN's bands with spin–orbit coupling and without rVV10", "program": "The DFT code and BoltzTraP2 26.3.1", "known_error": "In our only tests with gaps over 1 eV in r²SCAN, on three oxides and TiCoSb, whose gaps reach 2.2 eV, it fell short of all 14 measured coefficients, typically by a third. Our checks add no k-points between the lines that a note describes, so a value can occasionally be off by several times what they show, above all where many bands cross near an edge, as in a supercell."}, "notes": ["Each mass is that of one parabolic band with as many electrons and the same conductivity or Seebeck coefficient.", "While one sign of carrier conducts, the coefficient depends on how the relaxation time changes with energy, and not on its length. The second set of values has scattering in proportion to the density of states, which in doped crystals missed measurements by more, nearly always falling short, and sometimes had the wrong sign.", "The highest power factor is sought among the dopings of 10¹⁷ to 10²¹ per cm³ that give the coefficient the carriers' own sign, and leave the Fermi level within 0.5 eV of the gap.", "Doping only moves the Fermi level in the static crystal's bands, which is crude at 10²¹ per cm³. Phonon drag and polarons are left out, and whether the crystal can be so doped or so heated isn't calculated.", "The remaining notes are on the crystal's structure and ground state.", "The gap in r²SCAN+rVV10 is typically 20 to 30% too narrow, by our tests."], "caution": "Some of these results are doubtful; see the notes after them.", "structure": {"cell": {"a": 5.764, "b": 9.14, "c": 9.447, "alpha": 111.22, "beta": 89.5, "gamma": 101.67}, "sites": [["Cs", "2i", 0.1181, 0.2827, 0.0066], ["C", "2i", 0.2065, 0.3638, 0.456], ["C", "2i", 0.2571, 0.9293, 0.5864], ["C", "2i", 0.2931, 0.7377, 0.3568], ["C", "2i", 0.3514, 0.4683, 0.719], ["C", "2i", 0.3652, 0.3637, 0.5685], ["C", "2i", 0.4191, 0.0887, 0.2519], ["C", "2i", 0.446, 0.8552, 0.6095], ["C", "2i", 0.4753, 0.7378, 0.4712], ["O", "2i", 0.1843, 0.0422, 0.678], ["O", "2i", 0.2601, 0.6543, 0.2225], ["N", "2i", 0.0792, 0.3617, 0.3605], ["N", "2i", 0.171, 0.8529, 0.435], ["N", "2i", 0.3044, 0.0368, 0.1374], ["N", "2i", 0.3302, 0.5544, 0.8413], ["H", "2i", 0.0409, 0.8867, 0.3871]], "relaxed_in": "r²SCAN+rVV10", "starting_structure": "a measured one from the Crystallography Open Database"}, "values": {"net_doping_per_cm3": [1e+18, 1e+19, 1e+20, 1e+21], "seebeck_coefficient_microvolt_per_K": {"300 K": [-720, -522, -324, -127], "600 K": [-771, -572, -374, -174], "900 K": [-778, -589, -390, -187]}, "seebeck_coefficient_with_scattering_by_density_of_states_microvolt_per_K": {"300 K": [-711, -512, -316, -134], "600 K": [-781, -582, -384, -188], "900 K": [-783, -600, -402, -200]}, "seebeck_coefficient_by_axis_microvolt_per_K": {"best conducting": {"300 K": [-712, -513, -315, -117], "600 K": [-763, -565, -366, -167], "900 K": [-774, -583, -385, -182]}, "second": {"300 K": [-742, -543, -346, -151], "600 K": [-787, -589, -390, -188], "900 K": [-786, -598, -400, -196]}, "third": {"300 K": [-732, -534, -336, -138], "600 K": [-783, -584, -386, -186], "900 K": [-789, -598, -399, -196]}}, "conductivity_over_relaxation_time_1e18_per_ohm_m_s": {"300 K": [0.0017, 0.017, 0.17, 1.3], "600 K": [0.001, 0.01, 0.1, 0.88], "900 K": [0.00077, 0.0076, 0.076, 0.69]}, "conductivity_over_relaxation_time_by_axis_1e18_per_ohm_m_s": {"best conducting": {"300 K": [0.0037, 0.036, 0.35, 2.7], "600 K": [0.002, 0.02, 0.2, 1.7], "900 K": [0.0015, 0.015, 0.15, 1.3]}, "second": {"300 K": [0.0013, 0.013, 0.13, 1.1], "600 K": [0.00094, 0.0094, 0.093, 0.85], "900 K": [0.00075, 0.0075, 0.074, 0.69]}, "third": {"300 K": [0.00011, 0.0011, 0.011, 0.09], "600 K": [7.3e-05, 0.00073, 0.0072, 0.065], "900 K": [5.8e-05, 0.00058, 0.0057, 0.053]}}, "undoped_seebeck_coefficient_microvolt_per_K": {"900 K": 873}, "undoped_seebeck_coefficient_with_scattering_by_density_of_states_microvolt_per_K": {"900 K": 968}, "undoped_seebeck_coefficient_by_axis_microvolt_per_K": {"best conducting": {"900 K": 969}, "second": {"900 K": -120}, "third": {"900 K": 740}}, "undoped_conductivity_over_relaxation_time_1e18_per_ohm_m_s": {"900 K": 0.00016}, "undoped_conductivity_over_relaxation_time_by_axis_1e18_per_ohm_m_s": {"best conducting": {"900 K": 0.00043}, "second": {"900 K": 4e-05}, "third": {"900 K": 9.8e-06}}, "undoped_carriers_of_each_sign_per_cm3": {"900 K": 2.1e+16}, "fermi_level_above_the_conduction_band_bottom_eV": {"300 K": [-0.18, -0.11, -0.05, 0.01], "600 K": [-0.39, -0.27, -0.15, -0.02], "900 K": [-0.62, -0.44, -0.26, -0.07]}, "conductivity_mass_in_electron_masses": {"300 K": [17, 17, 17, 22], "600 K": [28, 28, 28, 32], "900 K": [37, 37, 37, 41]}, "seebeck_mass_in_electron_masses": {"300 K": [5.8, 5.8, 5.7, 4.9], "600 K": [4.3, 4.3, 4.2, 3.8], "900 K": [3.2, 3.2, 3.2, 2.9]}, "highest_power_factor_over_relaxation_time_1e10_W_per_m_K2_s": {"300 K": 2.6, "600 K": 2.7, "900 K": 2.4}, "doping_at_that_power_factor_per_cm3": {"300 K": 5e+20, "600 K": 8e+20, "900 K": 9e+20}, "seebeck_coefficient_at_that_power_factor_microvolt_per_K": {"300 K": -192, "600 K": -198, "900 K": -198}, "gap_of_these_bands_eV": 1.77}, "ground_state": {"method": "r²SCAN+rVV10", "program": "dft", "energy_above_hull_meV_per_atom": 283, "magnetic_order": "none"}, "notes_on_the_results": {"notes": ["The electrons are so heavy that they may hop rather than move in bands, which the calculation assumes.", "The bands have a gap of 1.77 eV, against a gap of 1.77 eV without spin–orbit coupling.", "Within 0.3 eV of their bottom, the conduction bands have minima at Γ (one valley) and at the zone-boundary point k = (0, 0, 0.5) (one valley, 0.11 eV higher). Here k is in the reciprocal axes of the conventional cell. Valleys with a barrier of under 15 meV between them count as one. Where two bands cross, the interpolation can make the crossing look like a valley.", "The sums count the calculated bands' states within 1.2 eV of the band edges, with BoltzTraP2's limit on the Fermi function's argument (fd._FD_XMAX) set to 60. For the second set, our script finds the mean squared velocity at each energy in bins of 0.005 meV, on up to eight randomly shifted k-meshes.", "BoltzTraP2 interpolated the bands from 316 k-points that symmetry leaves distinct, and misses further points near the edges by about 1 meV. The crystal's lattice planes lie up to 8.8 Å apart, so each k-point near a band edge was put on a line of 12 across the zone, at right angles to those planes. As a check, the sums were repeated with lines of half as many, and with a Fourier series that is smoother from one line to the next, each time with other random shifts. That changes the given tables of Seebeck coefficients and conductivities by 1% or less, with a coefficient's size taken as at least 86 μV/K and at most 500.", "At 900 K and light doping, the undoped crystal's own electrons and holes shrink the second set's values. Those values then hang on the gap.", "The undoped values hang on the gap, and the coefficient above all on the assumption that electrons and holes have the same relaxation time. At 900 K they hold only for a perfect crystal, since a real one's defects can outnumber so few carriers. At 300 and 600 K so few carriers cross the gap that they aren't given.", "The values without an axis are for grains of all orientations side by side. In so low a symmetry the axes are the conductivity's principal ones, which are found anew at each doping and temperature. It can conduct under 5% as well along the third as it does at best, so the coefficient there is of little use."]}, "run_times": {"this_property": ["r²SCAN single point, 2 runs (32 atoms): 8 s (24 k-points) and 13 s (96 k-points) on 16 vCPUs (AMD EPYC).", "r²SCAN single point with band energies, 2 runs (32 atoms, 24 k-points): 17 s (bands at 44 k-points) and 20 s (bands at 117 k-points) on 16 vCPUs (AMD EPYC).", "r²SCAN+SOC single point with band energies, 2 runs (32 atoms, 24 k-points): 32 s (bands at 50 k-points) and 65 s (bands at 91 k-points) on 16 vCPUs (AMD EPYC).", "r²SCAN+SOC single point with band energies (32 atoms, 24 k-points, bands at 213 k-points): 2.0 min on 16 vCPUs (Intel Xeon).", "BoltzTraP2, band interpolation and Boltzmann transport, 3 runs (32 atoms, 4 bands): from 7 s (160 irreducible k-points) to 11 s (316 irreducible k-points) on 4 vCPUs (Intel Xeon), summing to 28 s.", "BoltzTraP2, band interpolation and search for valleys (32 atoms, 4 bands, 109 irreducible k-points): 2 s on 4 vCPUs (Intel Xeon).", "Together these used 75 vCPU-minutes."]}}